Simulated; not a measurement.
{"formula": "RaP3", "space_group": "P2_1/c", "property": "relaxed structure and formation energy", "method": {"name": "r²SCAN+rVV10", "program": "dft", "known_error": "On compounds with a large volume per atom in our tests, it missed measured formation enthalpies by 0.06 eV per atom and volumes by 1.7% on average."}, "notes": ["A learned potential took the relaxation's first steps, and DFT finished it. No distortion of lower symmetry was looked for, except any that an order of spins or orbitals brings, so the crystal may be unstable against one.", "The values with spin–orbit coupling rest on a further run, with no atom moved. All the others leave it out.", "The hull is built from a list of measured and predicted phases of these elements, in the same method. Most of those were relaxed by a learned potential and then loosely by DFT, which in a few left the potential's cell as it was.", "A label such as P1 counts that element's sites, in the structure's order.", "The formation energy is relative to bcc Ra and black P (measured enthalpies usually start from red P or else from white P, which lies higher).", "Nearly all the compounds of Ra from which the hull is built are copies of like elements' compounds, so a missing competing phase is likelier than usual.", "Radium has no stable isotope, so this crystal is radioactive.", "The gap in r²SCAN+rVV10 is typically 20 to 30% too narrow, by our tests."], "structure": {"cell": {"a": 6.687, "b": 7.83, "c": 8.305, "beta": 104.88}, "sites": [["Ra", "4e", 0.1899, 0.1144, 0.3013], ["P", "4e", 0.2029, 0.7292, 0.5435], ["P", "4e", 0.3109, 0.5422, 0.1892], ["P", "4e", 0.4586, 0.6307, 0.4447]], "relaxed_in": "r²SCAN+rVV10", "before_relaxation": {"source": "a guess, made by putting other elements into another crystal's structure, with its cell estimated from like compounds, by learned potentials and a fit to DFT's volumes", "space_group": "P2_1/c", "cell": {"a": 6.727, "b": 7.857, "c": 8.325, "beta": 104.94}, "sites": [["Ra", "4e", 0.1873, 0.1063, 0.3005], ["P", "4e", 0.216, 0.7348, 0.5443], ["P", "4e", 0.3197, 0.545, 0.1952], ["P", "4e", 0.468, 0.6316, 0.4475]]}}, "values": {"formation_energy_eV_per_atom": -0.782, "energy_above_hull_meV_per_atom": 0, "cohesive_energy_eV_per_atom": 3.86, "band_gap_eV": 1.66, "gap_is_direct": false, "least_direct_gap_eV": 1.8, "density_g_per_cm3": 5.04, "volume_Å3_per_atom": 26.27, "magnetic_order": "none", "formation_energy_with_spin_orbit_eV_per_atom": -0.782, "band_gap_with_spin_orbit_eV": 1.67, "least_direct_gap_with_spin_orbit_eV": 1.8, "dimensions_of_bonding": 3, "is_polar": false, "nearest_neighbours_Å": {"P–P": 2.18, "Ra–P": 3.35}, "neighbours": {"Ra": "10 P at 3.35 to 3.62 Å [2 more P at 4.12 to 4.23 Å]", "P1": "2 P at 2.18 and 2.22 Å (108° apart) and 4 Ra at 3.43 to 3.61 Å", "P2": "2 P at 2.18 and 2.21 Å (106° apart) and 4 Ra at 3.35 to 3.62 Å", "P3": "3 P (1 at 2.21, 1 at 2.22 and 1 at 2.25 Å) and 2 Ra at 3.38 and 3.49 Å"}, "lowest_mixture_of_other_formulas": [{"formula": "Ra3P14", "space_group": "P2_1/c", "share_of_atoms": 0.531, "formation_energy_eV_per_atom": -0.589, "structure_is_by_analogy": true}, {"formula": "RaP2", "space_group": "P2_1/c", "share_of_atoms": 0.469, "formation_energy_eV_per_atom": -0.926, "structure_is_by_analogy": true}], "energy_above_that_mixture_meV_per_atom": -35}, "notes_on_the_results": {"notes": ["Through its 10 P, Ra shares faces with 5 Ra, edges with 2 Ra, and corners with 6 Ra.", "Another structure of this formula, one built by analogy with a form of BaP₃, in space group C2/m, lies 3 meV per atom below the crystal, which counts as a tie, and has nearly the same volume.", "The relaxed crystal is itself among the listed phases, one built by analogy with a form of BaP₃.", "No moments survive from a start with parallel spins.", "The band gap is indirect, from a point near k = (0, 0.23, 0) to a point near k = (0.5, 0.17, 0). The least direct gap lies at a point near k = (0.5, 0.3, 0). Here k is in the reciprocal axes of the conventional cell."]}, "run_times": {"relaxation_and_ground_state": ["The learned potential PET-MAD, first guess at the structure, which DFT may not use (16 atoms): 8 s on 4 vCPUs (AMD EPYC).", "r²SCAN+rVV10 single point, 2 runs (16 atoms): 31 s (90 k-points) and 38 s (24 k-points, spin-polarised) on 16 vCPUs (Intel Xeon).", "r²SCAN+rVV10 single point (16 atoms, 16 k-points): 54 s on 4 vCPUs (Intel Xeon).", "r²SCAN+rVV10 relaxation (16 atoms, 24 k-points, 7 steps): 70 s on 16 vCPUs (Intel Xeon).", "r²SCAN+rVV10 single point with band energies, 3 runs (16 atoms, 24 k-points): from 25 s (bands at 88 k-points) to 40 s (bands at 77 k-points) on 16 vCPUs (Intel Xeon), summing to 96 s.", "r²SCAN+rVV10+SOC single point with band energies (16 atoms, 16 k-points, bands at 15 k-points): 98 s on 16 vCPUs (Intel Xeon).", "Together these used 93 vCPU-minutes."]}}